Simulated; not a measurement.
{"step": "SiBrCl* → SiBr* + Cl*", "face": "HfSi(210)", "about": "Part of a network of reactions for the thermal atomic layer deposition of HfSi on itself. The slab was cut from the crystal at rev-vdW-DF2's lattice (a = 6.878, b = 3.778, c = 5.234 Å), and is 6.0 Å thick, with its lowest 42% of atoms held and Si outermost. In rev-vdW-DF2 it had the lowest surface energy of 39 endings of 9 low-index faces that aren't polar, each in its smallest cell, at chemical potentials midway between those of the film's equilibria with its two neighbouring solids. In rev-vdW-DF2's tests of this slab with Cl, CO and an adatom, a finer k-mesh than the energies' moved an energy of adsorption by up to 0.004 eV (0.2%), a wider cell (where the site was the same) by 0.009 eV (0.5%), and more held layers by 0.07 eV (4.1%), where the percentages are of those energies' mean size.", "method": "Plane-wave PAW DFT in our DFT code. rev-vdW-DF2 made the structures and vibrations, from starts that learned potentials proposed, and r²SCAN+rVV10, optB88-vdW and RPBE are single points on those structures. optB88-vdW is close kin to rev-vdW-DF2, so their agreement shows little, and RPBE has no dispersion, so it binds large fragments too weakly. A star marks what is adsorbed. Each fragment is alone in its cell on a clean face, where a film that grows is crowded and rough. Energies are electronic, with no zero-point energy unless they say so. The slab is Hf24Si24, with its lowest 20 atoms held, in a cell of 1.07 nm² by 22.5 Å, with a dipole correction. Its k-mesh is 2×2 shifted for structures and 3×3 for energies, which are extrapolated from a Gaussian smearing of 0.2 eV. Each energy had a search for lower electronic states. rev-vdW-DF2's also tested for a magnet, and the other methods have spin only where it found one. Wavenumbers are with the slab held still, so by the reduced mass the stretch of a bond to one of its atoms is too low, by up to about half where that atom is much the lighter. Reactants and products are each at their lowest found, and apart, from runs that aren't among those timed here. Atoms count as bonded within 1.22 times the sum of their covalent radii plus 0.1 Å, and hollows of different stacking aren't told apart.", "search": "The learned potential PET-MAD began 18 scans and 40 guesses with the bonds half made, and refined the lowest, which it also tried at 24 other places. Another learned potential climbed from 32 copies of the lowest tops. DFT tried 4 of the lowest paths, and a lower one may exist. Moves between sites and conformers are taken to be faster than the step. One calculator jumped between all these structures, which is the likely cause of any warning on its trajectory's energy.", "known_errors": ["Against 15 barriers of small molecules on Ru, Rh, Ir and NiAl, derived from measurements (three are those of functionals that match molecular beams, one of them RPBE), the mean absolute error was 0.41 eV (46% of the mean size) in rev-vdW-DF2, 0.50 (55%) in r²SCAN+rVV10, 0.35 (39%) in optB88-vdW and 0.16 (18%) in RPBE. On average rev-vdW-DF2 put the 7 from the gas 0.56 eV (77%) too low, the 5 splittings on the surface 0.29 eV (31%) too low and the 3 recombinations 0.28 eV (22%) too high. In rev-vdW-DF2, 29 differences between them of over 0.2 eV (0.87 on average) were 58% off, and 86% had the right sign. So rev-vdW-DF2 missed our pass mark (0.2 eV and 25%, with differences under 50% off and 85% right in sign). RPBE met it. Trends between faces are barely tested. No measured case had a halogen, a precursor or a large ligand, or was on Mo or a silicide.", "A random 162 steps were searched again on PET-MAD alone, about three times as hard and from another seed. In rev-vdW-DF2 its top was over 0.1 eV lower (about 14% of a typical barrier) in 24, and that much higher in 11. Only 10 of the lower ones were converged saddles that lead to the products, and those were at most 0.5 eV lower.", "As a test of the program alone, VASP made r²SCAN+rVV10 single points on the same structures for 1099 steps of smaller fragments without spin. Its barriers differed from our DFT code's by a mean 0.004 eV (0.6% of their mean size), and by at most 0.03."], "outcome": "The top is a saddle that was converged on DFT's forces, with a negative curvature along its mode. DFT relaxations from its two sides gave the structures before and after it. Those could stop at 0.05 eV/Å, so either may be a shelf and no true minimum.", "top_above_the_reactants_eV": {"rev-vdW-DF2": 0.11, "r²SCAN+rVV10": 0.18, "optB88-vdW": 0.07, "RPBE": 0.11, "range": "0.11 eV, 94% of their mean size (0.11 eV without RPBE)"}, "reaction_energy_eV": {"rev-vdW-DF2": -0.27, "r²SCAN+rVV10": -0.29, "optB88-vdW": -0.33, "RPBE": -0.41, "range": "0.14 eV, 43% of their mean size (0.06 eV without RPBE)", "signs": "agree"}, "rates": {"about": "By transition-state theory, at kT/h over the highest in free energy of the top and the two sides, with no tunnelling, diffusion or count of equivalent paths. Where two fragments meet, a constant is per site, and is to be multiplied by both coverages. The adsorbate's atoms vibrate harmonically on a rigid slab, with imaginary modes and those under 50 cm⁻¹ raised to that, which understates the entropy of what is loosely bound.", "°C": [200, 300, 400], "forward": {"rev-vdW-DF2_zero_point_change_to_the_top_eV": -0.01, "rev-vdW-DF2_prefactor_over_the_top_at_300_°C_per_s": "5.2e+12", "log10_rate_constant_per_s": {"rev-vdW-DF2": [11.7, 11.9, 12.0], "r²SCAN+rVV10": [11.0, 11.3, 11.5], "optB88-vdW": [12.1, 12.2, 12.3], "RPBE": [11.7, 11.9, 12.0], "range": [1.1, 0.9, 0.8], "range_without_RPBE": [1.1, 0.9, 0.8]}}, "backward": {"rev-vdW-DF2_zero_point_change_to_the_top_eV": -0.01, "rev-vdW-DF2_prefactor_over_the_top_at_300_°C_per_s": "3.6e+12", "log10_rate_constant_per_s": {"rev-vdW-DF2": [8.7, 9.4, 9.9], "r²SCAN+rVV10": [7.7, 8.6, 9.2], "optB88-vdW": [8.3, 9.1, 9.6], "RPBE": [7.2, 8.1, 8.8], "range": [1.5, 1.3, 1.1], "range_without_RPBE": [1.0, 0.8, 0.7]}}}, "in_rev-vdW-DF2": {"apart": {"SiBrCl*": "Cl to 1 Hf; Si to 2 Hf; Br to 1 Hf", "Cl*": "Cl to 1 Hf", "SiBr*": "Si to 2 Hf and 1 Si; Br to 1 Hf"}, "along_the_path": {"before": {"eV_against_the_top_on_the_structures_mesh": -0.1, "parting_Cl1–Si2_Å": 2.28, "bonded": "Cl to 1 Hf; Si to 2 Hf; Br to 1 Hf"}, "top": {"eV_against_the_top_on_the_structures_mesh": 0.0, "parting_Cl1–Si2_Å": 2.94, "bonded": "Cl to 1 Hf; Si to 2 Hf; Br to 1 Hf"}, "after": {"eV_against_the_top_on_the_structures_mesh": -0.38, "parting_Cl1–Si2_Å": 4.58, "bonded": "Cl to 1 Hf; Si to 2 Hf and 1 Si; Br to 1 Hf"}}, "at_the_top": {"bonds_to_the_slab_Å": {"Cl1–Hf(s)": [2.44], "Si2–Hf(s)": [2.6, 3.19], "Br3–Hf(s)": [2.74]}, "own_bonds_Å": {"Si2–Br3": 2.41}, "bader_charge_e": -0.9, "bader_charges_e": {"Cl1": -0.63, "Si2": 0.3, "Br3": -0.58}, "work_function_eV": {"clean": 4.4, "with_it": 4.71}, "d_band_centre_of_the_bonded_atoms_when_clean_eV": 1.4, "largest_move_of_a_slab_atom_Å": 0.27, "wavenumbers_cm-1": "68i 42 73 81 93 115 169 263 315", "structure_Å": "Cl1 0.00 0.00 2.25; Si2 0.01 2.86 1.57; Br3 -2.14 3.61 2.35; Hf(s) 0.22 -0.28 -0.17; Hf(s) 0.86 2.98 -0.88; Hf(s) -2.13 4.32 -0.29"}}, "run_times": ["a search for a fragment's poses with the learned potential PET-MAD (51 atoms): 257 s on 16 vCPUs (Intel Xeon).", "a search for a step's saddles with the learned potential PET-MAD (51 atoms): 156 s on 16 vCPUs (AMD EPYC).", "rev-vdW-DF2 search for a saddle and its ends in our DFT code, with the learned potential PET-MAD choosing the steps, 2 runs (51 atoms): 371 to 453 s each on 16 vCPUs (AMD EPYC, Intel Xeon).", "rev-vdW-DF2 relaxation of a slab in our DFT code (48 atoms): 69 s on 16 vCPUs (Intel Xeon).", "rev-vdW-DF2 single point on a slab in our DFT code, with a search for lower electronic states, 3 runs (48 to 51 atoms): 25 to 251 s each on 16 vCPUs (Intel Xeon).", "r²SCAN+rVV10 single point on a slab in our DFT code, with a search for lower electronic states, 2 runs (48 to 51 atoms): 70 to 90 s each on 16 vCPUs (AMD EPYC).", "optB88-vdW single point on a slab in our DFT code, with a search for lower electronic states, 2 runs (48 to 51 atoms): 50 to 80 s each on 16 vCPUs (AMD EPYC, Intel Xeon).", "RPBE single point on a slab in our DFT code, with a search for lower electronic states, 2 runs (48 to 51 atoms): 23 to 24 s each on 16 vCPUs (AMD EPYC).", "searches for saddles and their ends with a learned potential, and not DFT (51 atoms): 13 s on one shared H100.", "rev-vdW-DF2 force constants of an adsorbate by finite differences in our DFT code (51 atoms): 303 s on 16 vCPUs (Intel Xeon)."]}